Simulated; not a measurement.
{"formula": "ZnV3O8", "space_group": "P1", "property": "surface energy and band edges", "of": {"face": "(1 -1 0)", "terminations": ["O, with O at 0.45 Å and V at 0.59 Å beneath it as cut", "O, with O at 0.46 Å and Zn at 0.65 Å beneath it as cut"]}, "method": {"name": "r²SCAN on a slab, with HSE06 for the band edges that are marked so", "program": "dft", "known_error": "Magnets with a gap are untested, and on ten faces of other crystals ionisation energies were on average 0.8 eV too low in r²SCAN and 0.4 eV off in HSE06, and up to 1.7 and 1.1 too low."}, "notes": ["The slab was started in the crystal's magnetic order, and no other was tried at the face.", "The band edges given are the crystal's own.", "The surface stress is rough: in our test on one face of a metal, it went from 0.8 to 1.9 N/m with the mesh and the thickness.", "The moments are sizes, for each element's outermost atoms, however deep those lie. Each is within a sphere whose radius is about 0.4 of its atom's shortest bond, so a change in that bond at the face changes the value by that alone.", "The cut breaks 7.7 V–O (1.92 to 2.09 Å) and 2.6 Zn–O (1.98 Å) bonds per nm², for the two new faces together.", "The slab's two sides differ, so its energy and stress are their means, and any pair of numbers is in the order of the terminations.", "The slab's atoms weren't shaken in DFT, so any distortion that orders the orbitals at the face may have been missed. In our tests with a U on six faces whose ions have a choice of orbitals, shaking lowered two surface energies, by 12 and 23%.", "The slab is bare and stoichiometric. A learned potential (PET-OMat) chose its cut and starting positions, from which r²SCAN relaxed it, with its middle held. A reconstruction may have been missed.", "The remaining notes are on the crystal's structure and ground state.", "r²SCAN can choose the wrong magnetic order, or give one to a crystal that really has none."], "caution": "Some of these results are doubtful; see the notes after them.", "values": {"mean_surface_energy_J_per_m2": 0.45, "ionisation_energy_eV": [6.16, 6.3], "electron_affinity_eV": [5.79, 5.92], "ionisation_energy_hse06_eV": [8.04, 7.07], "electron_affinity_hse06_eV": [6.01, 5.05], "work_function_eV": [5.77, 5.9], "mean_tensile_surface_stress_averaged_over_directions_N_per_m": 1.2, "outer_atoms_move_out_from_slab_middle_A": [{"O": -0.09}, {"O": 0.02}], "moment_within_spheres_of_topmost_atoms_μB": [{"V": 0.6}, {"V": 0.05}], "their_moment_within_spheres_in_the_crystal_μB": [{"V": 0.63}, {"V": 0.19}]}, "structure": {"cell": {"a": 3.725, "b": 6.29, "c": 6.398, "alpha": 105.32, "beta": 90.19, "gamma": 107.17}, "sites": [["Zn", "1a", 0, 0, 0], ["V", "1a", 0.609, 0.2014, 0.4161], ["V", "1a", 0.6525, 0.4091, 0.9942], ["V", "1a", 0.9133, 0.8032, 0.4227], ["O", "1a", 0.0692, 0.1219, 0.3717], ["O", "1a", 0.1947, 0.3777, 0.9921], ["O", "1a", 0.4457, 0.8724, 0.3899], ["O", "1a", 0.5641, 0.1181, 0.0698], ["O", "1a", 0.6665, 0.319, 0.6932], ["O", "1a", 0.7511, 0.4956, 0.3441], ["O", "1a", 0.8537, 0.7007, 0.065], ["O", "1a", 0.9439, 0.8632, 0.685]], "relaxed_in": "r²SCAN", "starting_structure": "a calculated one from the Alexandria database", "slab": {"atoms": 120, "thickness_A": 17.7, "surface_cell": {"a": 6.4, "b": 12.51, "gamma": 75.9}}}, "ground_state": {"method": "r²SCAN", "program": "dft", "energy_above_hull_meV_per_atom": 57, "magnetic_order": "ferromagnetic"}, "notes_on_the_results": {"notes": ["The slab has next to no gap. That may be because its faces have states of their own or charge passes between them, but also because its d or f electrons have filled other orbitals than in the crystal, so all its values are doubtful.", "HSE06 was run on a mesh that is coarse for a slab with no gap, so its band edges are less sure.", "HSE06 changes the step in potential across the face by 0.7 eV, far more than usual, so its band edges are less sure.", "The surface stress isn't converged with thickness: a thinner slab gives 1.6 N/m.", "In r²SCAN+U (U = 1 eV on V) the crystal has a gap of 0.50 eV. Here it's relaxed and cut without the U, which our slabs keep only for closed shells, or for magnets with a clear gap. The slab's d or f electrons may still have settled in other orbitals than the crystal's, which isn't checked directly.", "The remaining notes are on the crystal's structure and ground state.", "The crystal's relaxation began in space group Cm with 12 atoms in the primitive cell, and didn't keep that symmetry.", "Another structure of this formula, a measured one (COD 1525827) in space group Iba2, lies 52 meV per atom below the crystal.", "Without a U, the gap in r²SCAN of a compound with moments on an open d shell can be several times too narrow."]}, "run_times": {"this_property": ["The learned potential PET-OMat, first guess at the structure, which DFT may not use (24 atoms): 8 s on 4 vCPUs (AMD EPYC).", "The learned potential PET-OMat, screening and relaxations of candidate slabs, 6 runs: from 83 s (at most 96 atoms, 1 face) to 7.1 min (at most 96 atoms, 12 faces) on 16 vCPUs, summing to 24 min.", "r²SCAN single point, 25 runs (spin-polarised): from 33 s (24 atoms, 120 k-points) to 33 min (120 atoms, 45 k-points, cell with vacuum) on 16 vCPUs (Intel Xeon), summing to 2.6 h.", "r²SCAN single point, 5 runs (spin-polarised, cell with vacuum): from 13 min (120 atoms, 45 k-points) to 24 min (144 atoms, 45 k-points) on 32 vCPUs, summing to 86 min.", "r²SCAN relaxation in a fixed cell, 7 runs (spin-polarised, cell with vacuum): from 3.6 min (72 atoms, 25 k-points, 6 steps) to 58 min (120 atoms, 25 k-points, 14 steps) on 16 vCPUs, summing to 2.5 h.", "r²SCAN single point with band energies (120 atoms, 45 k-points, bands at 17 k-points, spin-polarised, cell with vacuum): 20 min on 32 vCPUs (Intel Xeon).", "r²SCAN single point with band energies (12 atoms, 72 k-points, bands at 1 k-point, spin-polarised): 22 s on 4 vCPUs (Intel Xeon).", "r²SCAN single point with band energies (12 atoms, 128 k-points, bands at 1 k-point, spin-polarised): 16 s on 16 vCPUs (Intel Xeon).", "HSE06 single point with band energies (12 atoms, 72 k-points, bands at 5 k-points, spin-polarised): 87 s on 16 vCPUs (Intel Xeon).", "HSE06 single point, 2 runs (72 atoms, spin-polarised, cell with vacuum): 22 min (9 k-points) and 33 min (8 k-points) on 16 vCPUs (Intel Xeon).", "Together these used 160 vCPU-hours.", "These runs were for 7 cuts of its faces together."]}}